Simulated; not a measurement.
{"formula": "Cs3RbCd2Br8", "space_group": "P-3m1", "property": "spin–orbit splittings at the band edges", "method": {"name": "r²SCAN with spin–orbit coupling", "program": "dft", "known_error": "In our tests on 11 semiconductors with no atom heavier than tellurium, r²SCAN's split-off energies were typically 5% under the measured ones (in Carrier and Wei, arXiv:cond-mat/0403409), while its gaps are usually too narrow, and its spin splittings have had only one test against measurement (Sakano et al., arXiv:1205.3005)."}, "notes": ["The bands, and so the gap, were made self-consistent with spin–orbit coupling, with no atom moved.", "The crystal has an inversion, which with time reversal keeps every level twofold, so no band's spins are split.", "The remaining notes are on the crystal's structure and ground state.", "The gap of a halide in r²SCAN+rVV10 is typically 25 to 35% too narrow, by our tests."], "values": {"r²SCAN_gap_without_the_coupling_eV": 4.1, "r²SCAN_gap_with_the_coupling_eV": 3.94, "valence_top_at": "Γ", "conduction_bottom_at": "Γ", "valence_spin_splitting_meV": 0, "valence_spin_splitting_coefficient_α_eV_Å": 0, "conduction_spin_splitting_meV": 0, "conduction_spin_splitting_coefficient_α_eV_Å": 0}, "structure": {"cell": {"a": 8.068, "c": 10.328}, "sites": [["Cs", "1a", 0, 0, 0], ["Cs", "2d", "1/3", "2/3", 0.3998], ["Rb", "1b", 0, 0, 0.5], ["Cd", "2d", "1/3", "2/3", 0.8246], ["Br", "2d", "1/3", "2/3", 0.0688], ["Br", "6i", 0.1683, 0.8317, 0.7064]], "relaxed_in": "r²SCAN+rVV10", "starting_structure": "a calculated one from the Alexandria database"}, "ground_state": {"method": "r²SCAN+rVV10", "program": "dft", "energy_above_hull_meV_per_atom": 86, "magnetic_order": "none"}, "notes_on_the_results": {"notes": ["Without the coupling, neither edge is a threefold level that lies clear of the other bands, so no split-off energy is given."]}, "run_times": {"this_property": ["r²SCAN single point, 2 runs (14 atoms): 10 s (18 k-points) and 32 s (100 k-points) on 4 vCPUs (Intel Xeon).", "r²SCAN single point with band energies (14 atoms, 18 k-points, bands at 35 k-points): 6 s on 16 vCPUs (AMD EPYC).", "r²SCAN single point with band energies (14 atoms, 18 k-points, bands at 4 k-points): 15 s on 4 vCPUs (Intel Xeon).", "r²SCAN+SOC single point with band energies (14 atoms, 18 k-points, with a search for the band edges over many further k-points): 17 s on 16 vCPUs (Intel Xeon).", "Together these used 9.9 vCPU-minutes."]}}